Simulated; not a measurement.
{"formula": "Sr2H2S", "space_group": "P-3m1", "property": "relaxed structure and formation energy", "method": {"name": "r²SCAN", "program": "dft", "known_error": "On compounds other than oxides and halides in our tests, it missed measured formation enthalpies by 0.06 eV per atom and volumes by 1.6% on average. Its competing phases and elements may have used any of our builds. Put on one zero, their energies agreed within 0.13 meV per atom in nine of ten, but about one magnetic run in fifty ended in another state."}, "notes": ["A learned potential took the relaxation's first steps, and DFT finished it. No distortion of lower symmetry was looked for, except any that an order of spins or orbitals brings, so the crystal may be unstable against one.", "The hull is built from a list of measured and predicted phases of these elements, in the same method. Most of those were relaxed by a learned potential and then loosely by DFT, which in a few left the potential's cell as it was.", "The formation energy leaves out zero-point energy, which matters with so much hydrogen.", "Our list of phases has no other structure of this formula, so none was compared.", "The gap in r²SCAN is typically 20 to 30% too narrow, by our tests."], "values": {"formation_energy_eV_per_atom": -1.359, "energy_above_hull_meV_per_atom": 24, "cohesive_energy_eV_per_atom": 3.6, "band_gap_eV": 2.27, "gap_is_direct": false, "least_direct_gap_eV": 3.43, "density_g_per_cm3": 3.28, "volume_Å3_per_atom": 21.17, "magnetic_order": "none", "dimensions_of_bonding": 3, "is_polar": false, "nearest_neighbours_Å": {"Sr–H": 2.52, "Sr–S": 3.0}, "neighbours": {"Sr": "4 H (1 at 2.52 and 3 at 2.58 Å) and 3 S at 3.00 Å", "H": "4 Sr (1 at 2.52 and 3 at 2.58 Å)", "S": "6 Sr at 3.00 Å"}, "lowest_mixture_of_other_formulas": [{"formula": "SrH2", "space_group": "Pnma", "share_of_atoms": 0.6, "formation_energy_eV_per_atom": -0.661, "structure_is_from": "the Materials Project"}, {"formula": "SrS", "space_group": "Fm-3m", "share_of_atoms": 0.4, "formation_energy_eV_per_atom": -2.464, "structure_is_from": "the Materials Project"}], "energy_above_that_mixture_meV_per_atom": 24}, "structure": {"cell": {"a": 4.214, "c": 6.885}, "sites": [["Sr", "2d", "1/3", "2/3", 0.2537], ["H", "2d", "1/3", "2/3", 0.6193], ["S", "1a", 0, 0, 0]], "relaxed_in": "r²SCAN", "before_relaxation": {"source": "a calculated one, made by putting other elements into a structure from the Materials Project or the Crystallography Open Database and relaxing it with the learned potential PET-OMat", "space_group": "P-3m1", "cell": {"a": 4.218, "c": 6.909}, "sites": [["Sr", "2d", "1/3", "2/3", 0.2543], ["H", "2d", "1/3", "2/3", 0.6193], ["S", "1a", 0, 0, 0]]}}, "notes_on_the_results": {"notes": ["Through its 4 H and 3 S, Sr shares edges with 12 Sr, and corners with 3 Sr.", "The formation energy is relative to fcc Sr (ferromagnetic in r²SCAN, unlike the real metal; the moments lower that metal by about 8 meV per Sr atom), H₂ molecules and orthorhombic S₈.", "The relaxed crystal is itself among the listed phases, one from Alexandria.", "No moments survive from a start with parallel spins.", "The band gap is indirect, from Γ to M. The least direct gap lies at M."]}, "run_times": {"relaxation_and_ground_state": ["The learned potential PET-MAD, first guess at the structure, which DFT may not use (5 atoms): 9 s on 4 vCPUs (AMD EPYC).", "r²SCAN single point, 2 runs (5 atoms): 3 s (450 k-points) and 7 s (144 k-points, spin-polarised) on 4 vCPUs.", "r²SCAN relaxation (5 atoms, 144 k-points, 5 steps): 7 s on 4 vCPUs (Intel Xeon).", "r²SCAN single point with band energies, 2 runs (5 atoms, 144 k-points): 5 s (bands at 8 k-points) and 8 s (bands at 70 k-points) on 4 vCPUs (Intel Xeon).", "Together these used 2.6 vCPU-minutes."]}}